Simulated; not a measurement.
{"formula": "EuZr(BO3)2", "space_group": "R-3", "property": "Bader charges", "method": {"name": "r²SCAN, with Bader's analysis of the density", "program": "our DFT code", "known_error": "In our tests on over 100 crystals, our DFT code's and VASP's mean charges of an element differed by 0.01 e in the median, and by about 0.3 e at most, in perchlorates, where our DFT code's match a calculation with all the electrons."}, "notes": ["A Bader charge is not an oxidation state: in a salt it's usually smaller, and in an alloy it also counts how the atoms share the space.", "Our own script averages the atoms' charges, and gives any maximum of the density on a bond between two like atoms of a non-metal or metalloid to those atoms.", "The remaining notes are on the crystal's structure and ground state.", "r²SCAN can make the volume of a compound of divalent Eu 5% too small.", "r²SCAN puts europium's filled 4f states too high, so the real gap may be much wider than r²SCAN's.", "r²SCAN can choose the wrong magnetic order, or give one to a crystal that really has none."], "caution": "The crystal's structure or ground state is in some doubt; see the notes after the results.", "structure": {"cell": {"a": 5.043, "c": 16.598}, "sites": [["Eu", "3a", 0, 0, 0], ["Zr", "3b", 0, 0, 0.5], ["B", "6c", 0, 0, 0.2406], ["O", "18f", 0.038, 0.4247, 0.9083]], "relaxed_in": "r²SCAN", "starting_structure": "a calculated one, made by putting other elements into a structure from the Materials Project or the Crystallography Open Database and relaxing it with the learned potential PET-OMat"}, "values": {"mean_charges_e": {"Eu": 1.7, "Zr": 2.75, "B": 2.42, "O": -1.55}, "mean_basin_volumes_Å3": {"Eu": 18.6, "Zr": 10.1, "B": 1.6, "O": 15.0}}, "ground_state": {"method": "r²SCAN", "program": "our DFT code", "energy_above_hull_meV_per_atom": 0, "magnetic_order": "ferromagnetic", "kind_of_order_is_decided_in_this_method": false}, "notes_on_the_results": {"notes": ["The remaining notes are on the crystal's structure and ground state.", "The magnetic order is undecided, since the lowest states are too close to rank with confidence.", "The gap depends on the order: in r²SCAN and on the same k-points, another state, with opposed spins and no net moment, has a gap that is 0.06 eV wider."]}, "run_times": {"this_property": ["Our DFT code, r²SCAN single point with Bader charges (10 atoms, 400 k-points, spin-polarised): 20 s on 16 vCPUs (Intel Xeon)."]}}